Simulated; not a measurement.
{"formula": "LiYbNb2O6F", "space_group": "I-4m2", "property": "optical response and colour of a metal", "method": {"name": "r²SCAN", "program": "dft", "known_error": "In our tests on 21 metals, its reflectance near 633 nm missed the measured one by 4 percentage points in the median, but by 19 to 28 in copper, TiN and AuAl₂, and in an earlier test by 38 in VN."}, "notes": ["The spectrum is that of independent particles, without local fields or spin–orbit coupling. The free electrons' damping isn't calculated, but taken as 0.1 eV. The transitions between bands are smeared by 0.1 eV, and their lifetimes, which would smooth peaks and dips, are left out.", "A reflectance is a flat surface's at normal incidence, and the colour is that of its mirror reflection in daylight. They and ε are means over polarisations. The film is free-standing and has that mean ε, and the sunlight is AM1.5G. The sphere is far smaller than the wavelength, and a value for a range is a mean over photon energy.", "These are the figures of the magnetic order that is given, and can change much with that order. The plasma energy and colour can be far off if the moments are false. Correlation, which makes the electrons of a narrow f band heavier, is left out, so the real plasma energies are probably lower. r²SCAN misplaces the f levels of Yb, so the transitions from or to them are unreliable.", "The lowest plasmon is taken as the first energy at which ε₁ rises through zero with an ε₂ under 2, or under 5 if that zero is sharp. The strongest peak of energy loss can lie far higher.", "The remaining notes are on the crystal's structure and ground state.", "r²SCAN binds trivalent Yb too weakly, by about 0.6 eV for each Yb atom beyond its usual error, and divalent YbCl₂ by 0.4, in our tests against measurement. It also puts Yb's filled 4f levels too high, which narrows the gap of a compound of divalent Yb or closes it.", "r²SCAN can give a metal moments that are too large, or that the real one lacks, and can choose the wrong order."], "caution": "The crystal's structure or ground state is in some doubt; see the notes after the results.", "values": {"unscreened_plasma_energy_of_free_electrons_eV": 1.7, "least_unscreened_plasma_energy_over_polarisations_eV": 0.01, "polarisation_of_plasmon_and_onset": "across c", "lowest_plasmon_eV": 1.05, "interband_onset_eV": 0.85, "width_of_clear_window_above_plasmon_eV": 3.28, "reflectance_percent": {"450 nm": 11, "550 nm": 9, "633 nm": 9, "650 nm": 9}, "permittivity_at_633_nm": {"ε1": 3.4, "ε2": 0.39}, "interband_ε2": {"0.5 eV": 0.63, "0.75 eV": 0.62, "1 eV": 0.75, "1.25 eV": 0.47, "1.5 eV": 0.35, "2 eV": 0.34, "3 eV": 0.17, "5 eV": 1.7}, "colour_CIELAB": {"L*": 37, "a*": 0, "b*": -4, "C*": 4}, "sunlight_absorbed_by_an_opaque_piece_percent": 86, "daylight_through_a_10_nm_film_percent": 95, "width_of_hyperbolic_range_eV": 0.53, "absorption_of_a_small_sphere_in_water_um2_per_um3": {"400 to 700 nm": 1.5, "700 to 1350 nm": 3.9}, "mean_interband_ε2_from_800_to_2500_nm": 0.57}, "structure": {"cell": {"a": 3.818, "c": 19.876}, "sites": [["Li", "2a", 0, 0, 0], ["Yb", "2c", 0, 0.5, 0.25], ["Nb", "4f", 0, 0.5, 0.6348], ["O", "4e", 0, 0, 0.1624], ["O", "4e", 0, 0, 0.3357], ["O", "4f", 0, 0.5, 0.5456], ["F", "2d", 0, 0.5, 0.75]], "relaxed_in": "r²SCAN", "starting_structure": "a calculated one from the Alexandria database"}, "ground_state": {"method": "r²SCAN", "program": "dft", "energy_above_hull_meV_per_atom": 90, "magnetic_order": "ferromagnetic", "kind_of_order_is_decided_in_this_method": false}, "notes_on_the_results": {"notes": ["The free electrons' plasma energy is 1.70 eV (2.1 across c and 0.0 along c). The plasmon is given for light polarised across c, where the crystal conducts best. With the transitions between bands, the lowest plasmon lies at 1.05 eV, where that polarisation's ε₁ rises through zero and ε₂, with the free electrons' part, is 1.2. By axis, the lowest plasmons are: 1.05 eV across c and none under 8 eV along c.", "Up to 8 eV, the mean ε₂ of the transitions between bands has local peaks of 0.84 at 0.9 eV, 5.6 at 6.4 eV and 5.6 at 7.1 eV. For light polarised across c, the ε₂ of the transitions between bands first reaches 1 at 0.85 eV. It stays under 1 from the plasmon up to 4.34 eV, which is a clear window of 3.28 eV.", "At 633 nm, depending on the polarisation, it reflects 7% across c and 12% along c, a contrast of 5 points.", "Between 0.5 and 5 eV, a small sphere of it in water absorbs with its most prominent peak at 0.74 eV, where its cross-section for each volume is 29 μm² per μm³ and ε is −3.3 + 1.8i for the polarisation that absorbs most. The sphere's plasmon needs ε₁ near −3.5 and a small ε₂.", "From 0.3 eV, the lowest energy that is looked at, to 0.83 eV the crystal is hyperbolic: ε₁ is negative for one polarisation and positive for another, and in both larger in size than ε₂. The loss matters least at 0.42 eV, where ε is −19 + 6.2i across c and 4.8 + 0.13i along c. Its upper end is set by the negative ε₁, and just beyond it ε is −1.7 + 1.7i across c.", "The remaining notes are on the crystal's structure and ground state.", "The magnetic order is undecided, since the lowest states are too close to rank with confidence.", "With an open 4f shell on Yb, the crystal may really have a gap: in our tests r²SCAN left none in NaYbS₂, to which HSE06 gave 2.2 eV.", "Spin–orbit coupling takes the ground state's largest spin moment from 0.30 to 0.20 μB."]}, "run_times": {"this_property": ["r²SCAN single point with independent-particle optics (11 atoms, 675 k-points, 61 empty bands, k·p interpolation between the k-points, spin-polarised): 9.9 min on 16 vCPUs (Intel Xeon)."]}}